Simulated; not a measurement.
{"formula": "SrY4Au5", "space_group": "P4/mmm", "property": "relaxed structure and formation energy", "method": {"name": "r²SCAN", "program": "our DFT code", "known_error": "On alloys and other crystals with few anions or none in our tests, it missed measured formation enthalpies by 0.05 eV per atom and volumes by 1.5% on average. Its competing phases and elements may have used any of our builds. Put on one zero, their energies agreed within 0.13 meV per atom in nine of ten, but about one magnetic run in fifty ended in another state."}, "notes": ["A learned potential took the relaxation's first steps, and DFT finished it. No distortion of lower symmetry was looked for, except any that an order of spins or orbitals brings, so the crystal may be unstable against one.", "The values with spin–orbit coupling rest on a further run, with no atom moved. All the others leave it out. In our tests on six compounds, our DFT code and VASP differed by 0.01 eV per atom on average in the coupling's effect on the formation energy.", "The hull is built from a list of measured and predicted phases of these elements, in the same method. Most of those were relaxed by a learned potential and then loosely by DFT, which in a few left the potential's cell as it was.", "In our tests the cohesive energies of 22 transition metals missed by 0.4 eV per atom on average, and a compound carries its elements' errors in proportion.", "The states at the Fermi level are averaged over about 0.1 eV.", "A label such as Y1 counts that element's sites, in the structure's order.", "The formation energy is relative to fcc Sr (ferromagnetic in r²SCAN, unlike the real metal; the moments lower that metal by about 8 meV per Sr atom), hcp Y (ferromagnetic in r²SCAN, unlike the real metal; the moments lower that metal by about 40 meV per Y atom) and fcc Au.", "Our list of phases has no other structure of this formula, so none was compared."], "structure": {"cell": {"a": 3.623, "c": 18.208}, "sites": [["Sr", "1a", 0, 0, 0], ["Y", "2g", 0, 0, 0.2069], ["Y", "2g", 0, 0, 0.403], ["Au", "1d", 0.5, 0.5, 0.5], ["Au", "2h", 0.5, 0.5, 0.1201], ["Au", "2h", 0.5, 0.5, 0.3048]], "relaxed_in": "r²SCAN", "before_relaxation": {"source": "a calculated one from the Alexandria database", "space_group": "P4/mmm", "cell": {"a": 3.627, "c": 18.52}, "sites": [["Sr", "1a", 0, 0, 0], ["Y", "2g", 0, 0, 0.2062], ["Y", "2g", 0, 0, 0.4025], ["Au", "1d", 0.5, 0.5, 0.5], ["Au", "2h", 0.5, 0.5, 0.1187], ["Au", "2h", 0.5, 0.5, 0.3051]]}}, "values": {"formation_energy_eV_per_atom": -0.885, "energy_above_hull_meV_per_atom": 45, "cohesive_energy_eV_per_atom": 4.42, "band_gap_eV": 0.0, "states_at_fermi_level_per_eV_per_atom": 0.55, "unenhanced_sommerfeld_coefficient_mJ_per_K2_per_mol_of_atoms": 1.29, "density_g_per_cm3": 9.92, "volume_Å3_per_atom": 23.89, "magnetic_order": "none", "formation_energy_with_spin_orbit_eV_per_atom": -0.911, "band_gap_with_spin_orbit_eV": 0.0, "states_at_fermi_level_with_spin_orbit_per_eV_per_atom": 0.48, "dimensions_of_bonding": 3, "is_polar": false, "nearest_neighbours_Å": {"Y–Au": 3.01, "Sr–Au": 3.37}, "neighbours": {"Sr": "8 Au at 3.37 Å, 4 Sr at 3.62 Å and 2 Y at 3.77 Å", "Y1": "8 Au (4 at 3.01 and 4 at 3.12 Å), 5 Y (1 at 3.57 and 4 at 3.62 Å) and 1 Sr at 3.77 Å", "Y2": "8 Au (4 at 3.11 and 4 at 3.12 Å) and 6 Y (1 at 3.53, 1 at 3.57 and 4 at 3.62 Å)", "Au1": "8 Y at 3.11 Å and 6 Au (2 at 3.55 and 4 at 3.62 Å)", "Au2": "4 Y at 3.01 Å, 1 Au at 3.36 Å and 4 Sr at 3.37 Å", "Au3": "8 Y at 3.12 Å and 6 Au (1 at 3.36, 1 at 3.55 and 4 at 3.62 Å)"}, "lowest_mixture_of_other_formulas": [{"formula": "YAu", "space_group": "Cmcm", "share_of_atoms": 0.8, "formation_energy_eV_per_atom": -0.957, "structure_is_from": "the Materials Project"}, {"formula": "SrAu", "space_group": "P2_1/m", "share_of_atoms": 0.2, "formation_energy_eV_per_atom": -0.822, "structure_is_from": "the Materials Project"}], "energy_above_that_mixture_meV_per_atom": 45}, "notes_on_the_results": {"notes": ["No lower state came from starting with parallel or opposed spins."]}, "run_times": {"relaxation_and_ground_state": ["The learned potential PET-MAD, first guess at the structure, which DFT may not use (10 atoms): 9 s on 4 vCPUs (AMD EPYC).", "Our DFT code, r²SCAN single point, 11 runs: from 10 s (10 atoms, 128 k-points, light settings) to 33 s (20 atoms, 64 k-points, spin-polarised, light settings) on 4 vCPUs (AMD EPYC), summing to 3.7 min.", "Our DFT code, r²SCAN relaxation (10 atoms, 162 k-points, 5 steps): 11 s on 16 vCPUs (AMD EPYC).", "Our DFT code, r²SCAN single point with band energies (10 atoms, 256 k-points, bands at 124 k-points): 11 s on 16 vCPUs (AMD EPYC).", "Our DFT code, r²SCAN single point with density of states (10 atoms, 98 k-points, 784-point k-mesh for the density of states): 22 s on 4 vCPUs (AMD EPYC).", "Our DFT code, r²SCAN+SOC single point with density of states (10 atoms, 98 k-points, 784-point k-mesh for the density of states): 29 s on 16 vCPUs (AMD EPYC).", "Together these used 30 vCPU-minutes."]}}